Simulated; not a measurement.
{"material": "amorphous Al₀.₅Sc₀.₅O₁.₀₉N₀.₂₇ on GaN", "family": "amorphous insulators on GaN and silicon carbide", "design": {"channel": "GaN", "host": "Al", "guest": "Sc", "share": 0.5, "nitrogen": 0.2}, "what": "one cell of amorphous Al₀.₅Sc₀.₅O₁.₀₉N₀.₂₇", "formula": "Al25Sc25N14O54", "method": "Quenched from the melt with the learned potential PET-MAD, which also gave the vibrations, and relaxed with its cell in r²SCAN (our DFT code). The gap with vibrations is from one snapshot, so its difference from the gap at rest is noisy. A gap is at Γ. It passes over one filled level for every 20 anions, and up to as many empty ones that are spread over fewer than ten atoms. The optical permittivity is from r²SCAN in VASP.", "check_against_measurements": {"summary": "Barriers for holes were compared with 18 photoemission values from three groups, mostly of simple oxides on GaN. A change of insulator within one group's values was 0.63 eV off, against 1.03 eV for predicting no change, but among the metal oxides alone it was hardly better than predicting no change. Barriers for electrons failed the same check (1.6 eV off, no better than no change), and oxynitrides, the interface's own dipole and the other properties are unchecked.", "properties": {"barrier for holes": {"bar": "missed, with an error in a change of 0.63 eV, where 0.5 was allowed and predicting no change gives 1.03", "least_change_taken_as_resolved": "0.65 eV"}}, "failed": {"barrier for electrons": "an error in a change of 1.63 eV, against a bar of 0.50 and 1.60 for predicting no change"}}, "known_limit": "Against 12 measured cases on GaN and SiC, ten of this method's conduction edges were within about 0.8 eV, as often high as low. MgO's was about 3 eV too low, and that of an oxide of Al and Ti 1.5 eV too high. So a change in the barrier for electrons between insulators was no better than predicting none.", "caveats": ["By our own rule, a cell is partly crystallised if its cations' strongest Bragg peak is over half a perfect crystal's. Glassy ones have 0.15 to 0.4 of it, and some lie between.", "The hybrid's gaps of these glasses can miss those of real films by about 2 eV either way. Silica's is 9.9 eV against a measured 8.9 (Afanas'ev and Stesmans, 2000), and MgO's barriers on GaN are 2.3 eV for holes and 0.1 for electrons, against a measured 1.2 and 2.8 (Supardan and colleagues, 2019)."], "quench_ps": 14.1, "partly_crystallised": false, "gap_ev": {"r2scan": 3.655, "hse06": 4.214, "dielectric_dependent_pbe0": 4.989, "dielectric_dependent_pbe0_with_vibrations": 4.794}, "cations": {"Al": {"anions_around": 4.28, "median_bond_angstrom": 1.812}, "Sc": {"anions_around": 5.72, "median_bond_angstrom": 2.143}}, "largest_force_left_ev_angstrom": 0.051, "structure_from_learned_potential": {"lattice_angstrom": [[11.156, 0.0, 0.0], [0.0, 11.156, 0.0], [0.0, 0.0, 11.156]], "sites_fractional": [["O", 0.0832, 0.0638, 0.8032], ["O", 0.3843, 0.4943, 0.3117], ["Sc", 0.4017, 0.8058, 0.926], ["O", 0.6973, 0.0553, 0.2194], ["Al", 0.303, 0.8338, 0.3953], ["Al", 0.8108, 0.9486, 0.2773], ["Al", 0.8683, 0.9201, 0.5055], ["Al", 0.7738, 0.7202, 0.5591], ["O", 0.7799, 0.1993, 0.6211], ["Sc", 0.8972, 0.7239, 0.0042], ["O", 0.3735, 0.5366, 0.5577], ["Al", 0.0341, 0.9421, 0.0611], ["Sc", 0.6604, 0.5632, 0.0473], ["N", 0.2333, 0.0332, 0.5585], ["Al", 0.9835, 0.4534, 0.4728], ["Sc", 0.4414, 0.3172, 0.3195], ["Al", 0.5298, 0.8431, 0.53], ["O", 0.7439, 0.6791, 0.9316], ["O", 0.8538, 0.4628, 0.5683], ["Al", 0.0675, 0.7107, 0.5709], ["O", 0.7689, 0.0022, 0.761], ["Al", 0.142, 0.6547, 0.0518], ["O", 0.7547, 0.6531, 0.6972], ["Al", 0.4104, 0.0981, 0.8086], ["O", 0.439, 0.9106, 0.4131], ["O", 0.1843, 0.8057, 0.5011], ["Al", 0.2597, 0.8336, 0.176], ["Sc", 0.1477, 0.1667, 0.6722], ["O", 0.3764, 0.8966, 0.0864], ["O", 0.2942, 0.6719, 0.7988], ["O", 0.5066, 0.991, 0.6172], ["O", 0.33, 0.2578, 0.459], ["O", 0.3447, 0.9521, 0.8273], ["Al", 0.2785, 0.3207, 0.8829], ["O", 0.2285, 0.9403, 0.2922], ["O", 0.4089, 0.7767, 0.6157], ["N", 0.038, 0.6341, 0.9303], ["O", 0.361, 0.191, 0.9367], ["O", 0.5089, 0.6732, 0.017], ["Al", 0.6466, 0.9614, 0.852], ["Sc", 0.4307, 0.6222, 0.1793], ["Sc", 0.4175, 0.3518, 0.631], ["Sc", 0.6705, 0.0483, 0.5779], ["Sc", 0.9894, 0.2602, 0.2341], ["N", 0.7014, 0.8657, 0.5375], ["O", 0.1406, 0.2731, 0.833], ["O", 0.2968, 0.6675, 0.0333], ["O", 0.6774, 0.9547, 0.0069], ["Sc", 0.4028, 0.083, 0.5053], ["N", 0.5937, 0.2947, 0.226], ["Sc", 0.7346, 0.4118, 0.2573], ["Al", 0.9591, 0.5186, 0.1763], ["Sc", 0.7011, 0.3543, 0.557], ["N", 0.6095, 0.5766, 0.2287], ["O", 0.1079, 0.8112, 0.7239], ["O", 0.1333, 0.063, 0.0401], ["O", 0.8331, 0.2413, 0.1642], ["O", 0.5553, 0.6894, 0.4466], ["Sc", 0.571, 0.9433, 0.1479], ["Al", 0.6114, 0.4377, 0.8105], ["O", 0.9332, 0.4319, 0.3108], ["Sc", 0.9155, 0.1824, 0.5017], ["O", 0.933, 0.6779, 0.1923], ["Al", 0.0653, 0.1748, 0.9369], ["O", 0.5668, 0.8286, 0.8278], ["O", 0.5473, 0.4318, 0.966], ["N", 0.9779, 0.0241, 0.5758], ["O", 0.3467, 0.1899, 0.6944], ["O", 0.1223, 0.8125, 0.0999], ["Sc", 0.1083, 0.9863, 0.4369], ["O", 0.6953, 0.8335, 0.2529], ["N", 0.3068, 0.715, 0.2819], ["N", 0.5294, 0.5819, 0.7754], ["Sc", 0.7188, 0.2117, 0.7963], ["Al", 0.1274, 0.67, 0.7992], ["O", 0.9303, 0.8635, 0.3638], ["O", 0.5652, 0.0944, 0.8279], ["Al", 0.675, 0.1773, 0.3219], ["O", 0.2859, 0.4204, 0.0101], ["O", 0.0598, 0.5904, 0.6805], ["N", 0.0575, 0.3046, 0.074], ["O", 0.9056, 0.1653, 0.9275], ["Sc", 0.5361, 0.2577, 0.0555], ["Al", 0.9371, 0.7029, 0.3487], ["Al", 0.4031, 0.6325, 0.6802], ["Sc", 0.2036, 0.5616, 0.3362], ["Al", 0.6449, 0.6932, 0.8074], ["Al", 0.6641, 0.696, 0.324], ["Al", 0.1727, 0.2677, 0.4206], ["O", 0.3212, 0.2572, 0.1789], ["O", 0.8022, 0.046, 0.4137], ["N", 0.8193, 0.4842, 0.0995], ["Sc", 0.7945, 0.0921, 0.0578], ["Al", 0.1992, 0.3667, 0.1359], ["O", 0.9148, 0.9841, 0.1578], ["N", 0.5826, 0.3195, 0.7015], ["Sc", 0.8839, 0.5249, 0.7365], ["N", 0.0614, 0.3107, 0.535], ["N", 0.7801, 0.4075, 0.8286], ["O", 0.7938, 0.658, 0.41], ["O", 0.3452, 0.4213, 0.7835], ["O", 0.1676, 0.375, 0.3026], ["Al", 0.478, 0.5484, 0.4364], ["Sc", 0.8602, 0.3386, 0.9954], ["O", 0.4869, 0.0938, 0.1189], ["O", 0.7749, 0.2826, 0.3978], ["O", 0.5688, 0.1471, 0.4393], ["Sc", 0.3954, 0.5405, 0.918], ["O", 0.1243, 0.5406, 0.1634], ["O", 0.0766, 0.1495, 0.3558], ["Sc", 0.9613, 0.9498, 0.7573], ["Sc", 0.3129, 0.0974, 0.0942], ["Sc", 0.2652, 0.8891, 0.6693], ["O", 0.5528, 0.4123, 0.4619], ["O", 0.9471, 0.8858, 0.9398], ["O", 0.6923, 0.2273, 0.9803], ["O", 0.9214, 0.781, 0.5802], ["N", 0.0491, 0.6093, 0.4328]]}, "structure_after_r2scan": {"lattice_angstrom": [[10.843, 0.087, 0.076], [0.087, 11.444, 0.224], [0.076, 0.224, 11.27]], "sites_fractional": [["O", 0.0775, 0.0669, 0.7962], ["O", 0.3903, 0.5127, 0.3148], ["Sc", 0.4074, 0.7987, 0.9269], ["O", 0.6882, 0.0572, 0.2176], ["Al", 0.2977, 0.832, 0.3866], ["Al", 0.8085, 0.9467, 0.2712], ["Al", 0.864, 0.9242, 0.4974], ["Al", 0.7757, 0.7279, 0.5618], ["O", 0.7773, 0.1934, 0.6254], ["Sc", 0.8965, 0.7283, 0.0042], ["O", 0.3876, 0.5313, 0.5626], ["Al", 0.0313, 0.9331, 0.048], ["Sc", 0.6627, 0.5519, 0.0471], ["N", 0.2354, 0.0436, 0.5556], ["Al", 0.9845, 0.4546, 0.476], ["Sc", 0.4453, 0.3376, 0.3206], ["Al", 0.5283, 0.8403, 0.5196], ["O", 0.7507, 0.6674, 0.9317], ["O", 0.854, 0.4601, 0.5749], ["Al", 0.0722, 0.7151, 0.5693], ["O", 0.7729, 0.9903, 0.7628], ["Al", 0.143, 0.6514, 0.0521], ["O", 0.7608, 0.6549, 0.6983], ["Al", 0.4025, 0.1009, 0.8201], ["O", 0.4366, 0.9082, 0.4005], ["O", 0.1842, 0.817, 0.5], ["Al", 0.2539, 0.841, 0.174], ["Sc", 0.1484, 0.1747, 0.6723], ["O", 0.402, 0.8524, 0.1009], ["O", 0.2992, 0.669, 0.8023], ["O", 0.4834, 0.9791, 0.607], ["O", 0.3381, 0.2591, 0.4556], ["O", 0.3488, 0.9525, 0.8336], ["Al", 0.2668, 0.3254, 0.8833], ["O", 0.2249, 0.9465, 0.283], ["O", 0.413, 0.7687, 0.6129], ["N", 0.0384, 0.6393, 0.9318], ["O", 0.3548, 0.1965, 0.9415], ["O", 0.5145, 0.6601, 0.0043], ["Al", 0.646, 0.9561, 0.8551], ["Sc", 0.4369, 0.6534, 0.175], ["Sc", 0.4089, 0.348, 0.6392], ["Sc", 0.6552, 0.0414, 0.6045], ["Sc", 0.9944, 0.2639, 0.2335], ["N", 0.6981, 0.8716, 0.5379], ["O", 0.1288, 0.275, 0.8316], ["O", 0.301, 0.6555, 0.0371], ["O", 0.6574, 0.9625, 0.0087], ["Sc", 0.4058, 0.0773, 0.4791], ["N", 0.6015, 0.2913, 0.2331], ["Sc", 0.7241, 0.4164, 0.2767], ["Al", 0.9495, 0.5254, 0.1873], ["Sc", 0.705, 0.3502, 0.5575], ["N", 0.6177, 0.586, 0.223], ["O", 0.1179, 0.817, 0.7233], ["O", 0.1374, 0.0435, 0.0237], ["O", 0.8462, 0.2203, 0.1597], ["O", 0.5512, 0.6956, 0.4353], ["Sc", 0.5541, 0.9522, 0.1581], ["Al", 0.608, 0.4348, 0.8125], ["O", 0.9322, 0.4379, 0.3204], ["Sc", 0.9154, 0.1799, 0.5011], ["O", 0.9248, 0.678, 0.197], ["Al", 0.0666, 0.1635, 0.9298], ["O", 0.5734, 0.8241, 0.8292], ["O", 0.5455, 0.4234, 0.9699], ["N", 0.9731, 0.0206, 0.5694], ["O", 0.3368, 0.1936, 0.7068], ["O", 0.1232, 0.8077, 0.0921], ["Sc", 0.1108, 0.9921, 0.44], ["O", 0.6895, 0.838, 0.2534], ["N", 0.2879, 0.7184, 0.28], ["N", 0.5351, 0.5788, 0.7773], ["Sc", 0.7172, 0.212, 0.7969], ["Al", 0.1295, 0.6769, 0.7997], ["O", 0.9283, 0.8634, 0.3599], ["O", 0.5656, 0.0862, 0.8017], ["Al", 0.6889, 0.1684, 0.3296], ["O", 0.2653, 0.4293, 0.9963], ["O", 0.0619, 0.6003, 0.6843], ["N", 0.1075, 0.2598, 0.0887], ["O", 0.9032, 0.169, 0.9307], ["Sc", 0.5205, 0.2544, 0.0737], ["Al", 0.9396, 0.7073, 0.3512], ["Al", 0.4075, 0.6274, 0.6818], ["Sc", 0.2036, 0.5626, 0.3312], ["Al", 0.6482, 0.6878, 0.811], ["Al", 0.6692, 0.6988, 0.3194], ["Al", 0.176, 0.2712, 0.4223], ["O", 0.3501, 0.2969, 0.1713], ["O", 0.8102, 0.0505, 0.3964], ["N", 0.8243, 0.4663, 0.1075], ["Sc", 0.7889, 0.0868, 0.0574], ["Al", 0.2072, 0.3794, 0.137], ["O", 0.9087, 0.9677, 0.1448], ["N", 0.5821, 0.3243, 0.7012], ["Sc", 0.8861, 0.5223, 0.7381], ["N", 0.0633, 0.3104, 0.5371], ["N", 0.7791, 0.4033, 0.8321], ["O", 0.794, 0.6654, 0.417], ["O", 0.3442, 0.421, 0.7836], ["O", 0.1757, 0.3776, 0.3037], ["Al", 0.4852, 0.5544, 0.4367], ["Sc", 0.8366, 0.3284, 0.9974], ["O", 0.4466, 0.0911, 0.1388], ["O", 0.7845, 0.2785, 0.3997], ["O", 0.5809, 0.1436, 0.4537], ["Sc", 0.394, 0.5378, 0.9214], ["O", 0.1177, 0.5344, 0.1612], ["O", 0.0804, 0.1583, 0.3592], ["Sc", 0.9666, 0.9446, 0.7481], ["Sc", 0.2695, 0.1367, 0.1081], ["Sc", 0.2843, 0.8999, 0.666], ["O", 0.5821, 0.4288, 0.4393], ["O", 0.9441, 0.8832, 0.9301], ["O", 0.6779, 0.2177, 0.98], ["O", 0.9248, 0.7877, 0.577], ["N", 0.0528, 0.6109, 0.4378]]}, "run_times": ["r²SCAN and HSE06 on the channel's crystal in our DFT code (4 atoms): 11 s on 16 vCPUs (Intel Xeon).", "melt, quench and vibrations of the glass with PET-MAD, 6 runs (118 atoms): 1,931 to 2,620 s each on 4 vCPUs (AMD EPYC).", "r²SCAN relaxation of the glass in our DFT code, 6 runs (118 atoms): 122 to 388 s each on 16 vCPUs (AMD EPYC).", "levels of the glass in our DFT code, once with HSE06 and twice with dielectric-dependent PBE0, 6 runs (118 atoms): 204 to 395 s each on 16 vCPUs (AMD EPYC, Intel Xeon).", "melt and quench of the insulator on the channel with PET-MAD, 10 runs (299 atoms): 754 to 1,615 s each on 16 vCPUs (AMD EPYC, Intel Xeon).", "r²SCAN relaxation of the stack in our DFT code, 10 runs (389 atoms): 342 to 970 s each on 16 vCPUs (Intel Xeon)."]}